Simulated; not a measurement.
{"material": "NiAl(110) on VC(110) (rock salt structure)", "family": "metal films on conducting carbides and nitrides", "design": {"metal": "NiAl(110)", "substrate": "VC(110)"}, "interface": "NiAl(110) on VC(110) (rock salt structure)", "metal_structure": "caesium chloride", "model": "A clean film on a clean face, at 0 K. It is strained to a common cell with at least six of its atoms to a layer, and never to a smaller one or a multiple of that, even where the two lattices match, so it usually meets the face at many different sites. The work of adhesion is the work to part them, or twice the metal's surface energy if that is less. The contact angle follows from it by the Young–Dupré equation.", "method": "r²SCAN+rVV10 with PAW at 450 eV, in the DFT code. The learned potential PET-MAD searched for the face's reconstruction and the film's placing, and DFT relaxed the lowest that it found, with the ceramic's lower half held and the film's outer layers rigid. There is no dipole correction. The ceramic's surface energy is that of the lowest reconstruction that PET-MAD found in short searches of the face's smallest cell and of larger ones, by r²SCAN+rVV10, with its own PAW datasets and a smooth cutoff centred on 390 eV. It was relaxed on the slab's top, and the underside's share was taken off, so that the value is for a slab with it on both faces. A longer search might lower it. Each material's crystal, the ceramic's surface energy, the metal's and an insulator's band edges were calculated once beforehand, and aren't among this design's timed runs. The crystals and edges are from the DFT code, and a surface energy whose method isn't given above is from the DFT code.", "check_against_measurements": {"summary": "The work of adhesion was compared with published wetting, mostly read at second hand (Samsonov 1980, Xiao 1996, Nicholas 1998, Frage 2002, and others). Nearly all is of liquid drops, whose works were divided by 0.78, the median ratio of the liquids' measured tensions to the calculated surface energies. Only six pairs on these crystals were scored, too few for a verdict. Changes between Ag, Cu, Co and Ni on TiN were 0.89 J/m² off, against 1.68 for predicting none. The one change of substrate was 2.7 J/m² off, against a single doubtful angle for Co on ZrN, so the least change is supported only for a change of metal. On TiN and TiC, Ag, Cu, Co and Sn came out 0.5 to 1.2 J/m² too high. Pairs that reacted in the laboratory or were disputed were left out, though some are allowed here, such as Co on TiC. The angle was not scored, and the height is unchecked. Those six are all on the rock salt structure. Two that were found later, Cu on Mo₂C and Ag on Ti₂SnC, were missed by 0.1 and 0.2 J/m². The second was calculated to wet fully, so its value is just twice silver's surface energy. The other structures are unchecked, as are films of Sb, Bi and compounds.", "properties": {"work of adhesion": {"bar": "missed, with an error in a change of 1.30 J/m² where at most 0.45 was allowed, on 4 independent changes where 8 were needed", "least_change_taken_as_resolved": "1.5 J/m²"}}}, "warnings": ["The film is perfectly ordered, and none of its elements is let gather at a face. Its contact angle is only formal."], "caution": "Some of these results are doubtful; see the notes after them.", "work_of_adhesion_J_per_m2": null, "work_to_part_J_per_m2": null, "work_to_part_before_sides_relax_J_per_m2": null, "work_to_part_by_PET_MAD_J_per_m2": null, "given_back_as_sides_relax_J_per_m2": null, "contact_angle_degrees": null, "metal_surface_energy_J_per_m2": 2.0, "ceramic_surface_energy_mean_of_both_faces_J_per_m2": 3.3, "first_layer_above_highest_ceramic_atom_angstrom": 1.78, "first_layer_to_nearest_ceramic_atom": {"Al–C": {"least_angstrom": 1.99, "mean_angstrom": 2.38, "film_atoms": 3, "film_atoms_near_the_least": 2, "near_means_within_angstrom": 0.35}, "Al–V": {"least_angstrom": 2.56, "mean_angstrom": 2.64, "film_atoms": 3, "film_atoms_near_the_least": 3, "near_means_within_angstrom": 0.35}, "Ni–C": {"least_angstrom": 1.9, "mean_angstrom": 2.35, "film_atoms": 3, "film_atoms_near_the_least": 2, "near_means_within_angstrom": 0.35}, "Ni–V": {"least_angstrom": 2.46, "mean_angstrom": 2.61, "film_atoms": 3, "film_atoms_near_the_least": 3, "near_means_within_angstrom": 0.35}}, "in_the_top_angstrom_of_a_cell_of_the_bare_face": "1 C and 1 V, for the reconstruction under the film", "area_angstrom2": 36.3, "film_principal_strains": [0.0241, 0.0241], "angle_as_laid_between_film_shortest_in_plane_bond_and_face_shortest_repeat_degrees": 15.8, "k_mesh": [5, 4, 1], "crystals": ["NiAl is indexed in Pm-3m, with a = 2.857 Å, as DFT relaxed it. It started from the Crystallography Open Database's entry 9008802, which PET-MAD relaxed first."], "structure_relaxed_by_PET_MAD": {"cell_angstrom": [[2.926, 4.138, 0.0], [-5.852, 4.138, 0.0], [0.0, 0.0, 26.366]], "elements": ["C", "C", "C", "V", "V", "V", "C", "C", "C", "V", "V", "V", "C", "C", "C", "V", "V", "V", "C", "C", "C", "V", "V", "V", "C", "C", "C", "V", "V", "V", "C", "C", "C", "V", "V", "V", "Al", "Al", "Al", "Ni", "Ni", "Ni", "Al", "Al", "Al", "Ni", "Ni", "Ni", "Al", "Al", "Al", "Ni", "Ni", "Ni", "Al", "Al", "Al", "Ni", "Ni", "Ni"], "positions_angstrom": [[-2.925, 6.21, 5.5], [0.002, 2.072, 5.5], [-2.925, 2.072, 5.5], [-2.925, 4.139, 5.727], [-5.851, 4.139, 5.727], [0.001, 4.139, 5.727], [-1.462, 4.14, 6.979], [-4.389, 4.14, 6.979], [1.464, 4.14, 6.979], [-1.462, 6.209, 6.954], [-4.388, 6.209, 6.954], [-1.462, 2.07, 6.954], [-2.926, 6.207, 8.469], [-0.0, 2.069, 8.469], [-2.926, 2.069, 8.469], [-2.926, 4.138, 8.469], [0.0, 0.0, 8.469], [-0.0, 4.138, 8.469], [-1.45, 4.135, 9.934], [-4.381, 4.138, 9.919], [1.445, 4.139, 9.932], [-1.46, 6.202, 9.921], [1.459, 2.07, 9.927], [-1.466, 2.076, 9.942], [-2.929, 6.21, 11.391], [0.004, 2.065, 11.426], [-2.92, 2.062, 11.425], [-2.887, 4.133, 11.441], [-5.863, 4.144, 11.373], [-0.006, 4.13, 11.462], [-1.522, 4.146, 13.089], [-4.389, 4.127, 12.834], [1.463, 4.148, 12.948], [-1.48, 6.264, 12.685], [-4.367, 6.198, 12.703], [-1.454, 2.004, 12.727], [-2.767, 10.62, 14.941], [-6.552, 9.23, 14.826], [-1.731, 7.964, 14.793], [-3.155, 5.913, 14.999], [-4.207, 8.473, 14.85], [-5.14, 11.403, 14.808], [-3.678, 7.216, 16.889], [-4.653, 9.969, 16.838], [-5.611, 12.722, 16.859], [-2.21, 9.243, 16.849], [-6.106, 7.916, 16.848], [-7.065, 10.668, 16.83], [-2.69, 10.656, 18.845], [-6.592, 9.276, 18.845], [-1.715, 7.897, 18.845], [-3.178, 5.828, 18.845], [-4.153, 8.587, 18.845], [-5.129, 11.346, 18.845], [-3.666, 7.207, 20.866], [-4.641, 9.966, 20.866], [-5.616, 12.725, 20.866], [-2.202, 9.276, 20.866], [-6.104, 7.897, 20.866], [-7.08, 10.656, 20.866]]}, "structure_relaxed_by_DFT": {"cell_angstrom": [[2.926, 4.138, 0.0], [-5.852, 4.138, 0.0], [0.0, 0.0, 26.366]], "elements": ["C", "C", "C", "V", "V", "V", "C", "C", "C", "V", "V", "V", "C", "C", "C", "V", "V", "V", "C", "C", "C", "V", "V", "V", "C", "C", "C", "V", "V", "V", "C", "C", "C", "V", "V", "V", "Al", "Al", "Al", "Ni", "Ni", "Ni", "Al", "Al", "Al", "Ni", "Ni", "Ni", "Al", "Al", "Al", "Ni", "Ni", "Ni", "Al", "Al", "Al", "Ni", "Ni", "Ni"], "positions_angstrom": [[-2.925, 6.21, 5.5], [0.002, 2.072, 5.5], [-2.925, 2.072, 5.5], [-2.925, 4.139, 5.727], [-5.851, 4.139, 5.727], [0.001, 4.139, 5.727], [-1.462, 4.14, 6.979], [-4.389, 4.14, 6.979], [1.464, 4.14, 6.979], [-1.462, 6.209, 6.954], [-4.388, 6.209, 6.954], [-1.462, 2.07, 6.954], [-2.926, 6.207, 8.469], [0.0, 2.069, 8.469], [-2.926, 2.069, 8.469], [-2.926, 4.138, 8.469], [0.0, 0.0, 8.469], [0.0, 4.138, 8.469], [-1.452, 4.134, 9.924], [-4.382, 4.137, 9.91], [1.451, 4.137, 9.917], [-1.46, 6.191, 9.92], [1.465, 2.074, 9.913], [-1.461, 2.072, 9.93], [-2.93, 6.213, 11.373], [0.006, 2.07, 11.413], [-2.92, 2.06, 11.409], [-2.906, 4.134, 11.416], [-5.84, 4.148, 11.358], [-0.0, 4.134, 11.416], [-1.519, 4.157, 13.06], [-4.384, 4.131, 12.83], [1.462, 4.148, 12.93], [-1.487, 6.252, 12.668], [-4.361, 6.206, 12.681], [-1.453, 2.006, 12.716], [-2.756, 10.621, 14.922], [-6.545, 9.242, 14.816], [-1.722, 7.965, 14.78], [-3.148, 5.914, 14.959], [-4.187, 8.475, 14.808], [-5.137, 11.413, 14.768], [-3.678, 7.219, 16.848], [-4.646, 9.972, 16.794], [-5.603, 12.726, 16.814], [-2.208, 9.241, 16.816], [-6.099, 7.923, 16.822], [-7.054, 10.678, 16.789], [-2.692, 10.659, 18.794], [-6.594, 9.28, 18.794], [-1.717, 7.9, 18.794], [-3.18, 5.831, 18.794], [-4.156, 8.59, 18.794], [-5.131, 11.349, 18.794], [-3.668, 7.211, 20.814], [-4.643, 9.97, 20.814], [-5.619, 12.728, 20.814], [-2.205, 9.28, 20.814], [-6.106, 7.9, 20.814], [-7.082, 10.659, 20.814]]}, "notes_on_the_results": {"warnings": ["The film wasn't laid on the reconstruction whose surface energy is given, but on a costlier one. On the lower one its height, its structure and any barrier could differ a good deal."], "why_null": "Values of work_of_adhesion_J_per_m2, work_to_part_J_per_m2, work_to_part_before_sides_relax_J_per_m2, work_to_part_by_PET_MAD_J_per_m2, given_back_as_sides_relax_J_per_m2 and contact_angle_degrees that aren't known to be sound are left out."}, "run_times": ["search of a film's placings with PET-MAD (60 atoms): 43 s on 16 vCPUs (AMD EPYC).", "r²SCAN+rVV10 relaxation of a slab, 5 runs (24 to 60 atoms): 49 to 151 s each on 16 vCPUs (AMD EPYC, Intel Xeon)."]}